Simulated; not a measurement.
{"formula": "Y3NTe3", "space_group": "P2_1/c", "property": "orbital make-up of the electronic states", "method": {"name": "r²SCAN+rVV10, with Löwdin's projections of the states", "program": "our DFT code", "known_error": "In our tests on 61 crystals, our DFT code and VASP agreed within 0.05 eV on a centre and 1 point on a share nine times in ten, but another choice of orbitals often changes a share by 10 to 60% of itself, and typically moves a centre by 0.1 eV, or by 0.3 for an early metal's d and 0.7 for a metal's p."}, "notes": ["Our DFT code projects the states on free atoms' orbitals, made orthogonal by Löwdin's method, and our own script averages over energy, so counts and shares are approximate.", "A shell's centre is the mean energy of the middle 80% of its filled states, over all its element's atoms, and its marks are the means around their 10% and 90% points. Its count includes its share of the bonds, so a formally empty shell has one too.", "What a shell has below the lowest energy that is counted, as in the 2s bands of N, O and F, is left out, so its count can be short.", "Energies are from the valence-band top, and states are counted down to −12 eV, or −17 for Te 5s. A shell may have gaps between its marks, so its centre is a mean and needn't be a level. Weight in a distant band can pull a mark far out, and the centre too.", "The shares of the highest filled and the lowest empty state are means over any states that are degenerate with them. Those within 0.3 eV can differ, since a flatter band nearby can outweigh that state.", "The rest of the states lies in shells that aren't named, such as most elements' outer s, or in no orbital, as between the atoms. Most metals' empty p shells aren't projected on, so their neighbours' counts and shares take in part of that weight.", "The d shell of Y is wide enough to take in part of the neighbours' states, so its weight in the filled states can be too high.", "These states are calculated without spin–orbit coupling, which would split Te 5p.", "The remaining notes are on the crystal's structure and ground state.", "The gap in r²SCAN+rVV10 is typically 20 to 30% too narrow, by our tests.", "With spin–orbit coupling a gap in r²SCAN+rVV10 is usually too narrow, so it needn't be nearer the real one than the gap without."], "caution": "The crystal's structure or ground state is in some doubt; see the notes after the results.", "values": {"filled_shells": {"Y 4d": {"electrons_per_atom": 1.7, "centre_eV": -2.69, "lower_mark_eV": -7.5, "upper_mark_eV": -1.2}, "N 2p": {"electrons_per_atom": 4.1, "centre_eV": -2.62, "lower_mark_eV": -3.7, "upper_mark_eV": -1.4}, "Te 5s": {"electrons_per_atom": 1.7, "centre_eV": -10.59, "lower_mark_eV": -11.0, "upper_mark_eV": -9.8}, "Te 5p": {"electrons_per_atom": 4.7, "centre_eV": -2.13, "lower_mark_eV": -3.7, "upper_mark_eV": -0.8}}, "shares_within_0.3_eV_of_the_valence_band_top_percent": {"Te 5p": 84, "Y 4d": 9, "N 2p": 5, "the rest": 3}, "shares_within_0.3_eV_of_the_conduction_band_bottom_percent": {"Y 4d": 85, "Te 5p": 6, "N 2p": 1, "Te 5s": 1, "the rest": 7}, "shares_of_the_highest_filled_state_percent": {"Te 5p": 88, "Y 4d": 5, "N 2p": 4, "the rest": 3}, "shares_of_the_lowest_empty_state_percent": {"Y 4d": 84, "Te 5p": 6, "N 2p": 1, "Te 5s": 1, "the rest": 8}}, "structure": {"cell": {"a": 8.086, "b": 11.914, "c": 8.629, "beta": 108.86}, "sites": [["Y", "4e", 0.1028, 0.0236, 0.3622], ["Y", "4e", 0.2668, 0.7095, 0.1547], ["Y", "4e", 0.3391, 0.0882, 0.7952], ["N", "4e", 0.1734, 0.5349, 0.1238], ["Te", "4e", 0.0083, 0.234, 0.6871], ["Te", "4e", 0.2757, 0.5202, 0.5862], ["Te", "4e", 0.4536, 0.1916, 0.517]], "relaxed_in": "r²SCAN+rVV10", "starting_structure": "a calculated one from the Materials Project"}, "ground_state": {"method": "r²SCAN+rVV10", "program": "our DFT code", "energy_above_hull_meV_per_atom": 0, "magnetic_order": "none"}, "notes_on_the_results": {"notes": ["The remaining notes are on the crystal's structure and ground state.", "The ground state's band edges weren't searched for again with spin–orbit coupling, so its gap with that may be too wide."]}, "run_times": {"this_property": ["Our DFT code, r²SCAN+rVV10 single point with density of states (28 atoms, 36 k-points, 280-point k-mesh for the density of states): 2.1 min on 16 vCPUs (AMD EPYC)."]}}